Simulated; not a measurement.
{"formula": "Mg2TiPd8", "space_group": "C2/m", "property": "optical response and colour of a metal", "method": {"name": "r²SCAN", "program": "dft", "known_error": "In our tests on 21 metals, its reflectance near 633 nm missed the measured one by 4 percentage points in the median, but by 19 to 28 in copper, TiN and AuAl₂, and in an earlier test by 38 in VN."}, "notes": ["The spectrum is that of independent particles, without local fields or spin–orbit coupling. The free electrons' damping isn't calculated, but taken as 0.1 eV. The transitions between bands are smeared by 0.1 eV, and their lifetimes, which would smooth peaks and dips, are left out.", "A reflectance is a flat surface's at normal incidence, and the colour is that of its mirror reflection in daylight. They and ε are means over polarisations. The film is free-standing and has that mean ε, and the sunlight is AM1.5G. The sphere is far smaller than the wavelength, and a value for a range is a mean over photon energy.", "The lowest plasmon is taken as the first energy at which ε₁ rises through zero with an ε₂ under 2, or under 5 if that zero is sharp."], "values": {"unscreened_plasma_energy_of_free_electrons_eV": 3.12, "least_unscreened_plasma_energy_over_polarisations_eV": 2.54, "polarisation_of_plasmon_and_onset": "in the direction in which the crystal conducts best", "lowest_plasmon_eV": null, "interband_onset_eV": null, "reflectance_percent": {"450 nm": 64, "550 nm": 66, "633 nm": 66, "650 nm": 66}, "permittivity_at_633_nm": {"ε1": -7.8, "ε2": 32}, "interband_ε2": {"0.5 eV": 66, "0.75 eV": 51, "1 eV": 46, "1.25 eV": 40, "1.5 eV": 38, "2 eV": 31, "3 eV": 13, "5 eV": 5.3}, "plasmonic_quality_−ε1/ε2_at_633_nm": 0.24, "colour_CIELAB": {"L*": 85, "a*": -1, "b*": 1, "C*": 1}, "sunlight_absorbed_by_an_opaque_piece_percent": 35, "daylight_through_a_10_nm_film_percent": 15, "width_of_hyperbolic_range_eV": 0.0, "absorption_of_a_small_sphere_in_water_um2_per_um3": {"400 to 700 nm": 12, "700 to 1350 nm": 3.5}, "mean_interband_ε2_from_800_to_2500_nm": 46}, "structure": {"cell": {"a": 14.036, "b": 3.999, "c": 6.194, "beta": 106.21}, "sites": [["Mg", "4i", 0.2781, 0, 0.3482], ["Ti", "2a", 0, 0, 0], ["Pd", "4i", 0.0929, 0, 0.4498], ["Pd", "4i", 0.1777, 0, 0.9144], ["Pd", "4i", 0.3628, 0, 0.8201], ["Pd", "4i", 0.4588, 0, 0.2715]], "relaxed_in": "r²SCAN", "starting_structure": "a calculated one from the Alexandria database"}, "ground_state": {"method": "r²SCAN", "program": "dft", "energy_above_hull_meV_per_atom": 54, "magnetic_order": "none"}, "notes_on_the_results": {"notes": ["The free electrons' plasma energy is 3.12 eV (3.4 at 31° from a, 3.3 at 15° from c and 2.5 along b). The plasmon is given for light polarised in the direction in which the crystal conducts best. That polarisation's ε₁ first rises through zero at 0.65 eV, but with an ε₂ of 41 that is too damped to count as a plasmon. That polarisation has no plasmon up to 24 eV.", "For light polarised in the direction in which the crystal conducts best, the ε₂ of the transitions between bands is already over 1 at 0.3 eV, the lowest energy that is looked at, so no onset is given.", "At 633 nm, depending on the polarisation, the reflectance runs from 64 to 67%, a contrast of 3 points.", "The absorption of a small sphere of it in water has no strong, clear peak between 0.5 and 5 eV, but rises to 98 μm² per μm³ by 5 eV. The sphere's plasmon needs ε₁ near −3.5 and a small ε₂.", "From 0.55 eV to 1.28 eV, ε₁ is negative for one polarisation and positive for another, and that is the widest of several such stretches. But to count as hyperbolic it has to be larger in size than ε₂ in both, and no such range is 0.05 eV wide. Within that stretch it comes nearest at 0.68 eV, where ε is −10 + 58i at 5° from c and 11 + 61i along b."]}, "run_times": {"this_property": ["r²SCAN single point with independent-particle optics (11 atoms, 392 k-points, 196-point k-mesh for the optics, 185 bands, k·p interpolation between the k-points): 67 s on 16 vCPUs (AMD EPYC)."]}}